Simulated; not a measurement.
{"formula": "Y2Mn3FeGe4", "space_group": "P-4m2", "property": "orbital make-up of the electronic states", "method": {"name": "r²SCAN, with Löwdin's projections of the states", "program": "our DFT code", "known_error": "In our tests on 61 crystals, our DFT code and VASP agreed within 0.05 eV on a centre and 1 point on a share nine times in ten, but another choice of orbitals often changes a share by 10 to 60% of itself, and typically moves a centre by 0.1 eV, or by 0.3 for an early metal's d and 0.7 for a metal's p."}, "notes": ["Our DFT code projects the states on free atoms' orbitals, made orthogonal by Löwdin's method, and our own script averages over energy, so counts and shares are approximate.", "A shell's centre is the mean energy of the middle 80% of its filled states, over all its element's atoms, and its marks are the means around their 10% and 90% points. Its count includes its share of the bonds, so a formally empty shell has one too.", "Energies are from the Fermi level, and states are counted down to −12 eV, or −17 for Y 4d, Ge 4s and Ge 4p. A shell may have gaps between its marks, so its centre is a mean and needn't be a level. Weight in a distant band can pull a mark far out, and the centre too.", "Densities of states are of both spins, and are converged to about 5%, except beside narrow peaks and in dips. Those at the Fermi level are averaged over about 0.1 eV, so beside a steep edge they take in its tail.", "The rest of the states lies in shells that aren't named, such as most elements' outer s, or in no orbital, as between the atoms. Most metals' empty p shells aren't projected on, so their neighbours' counts and shares take in part of that weight.", "The d shell of Y is wide enough to take in part of the neighbours' states, so its weight in the filled states and at the Fermi level can be too high.", "The remaining notes are on the crystal's structure and ground state.", "r²SCAN puts the magnetic metals Cr, Fe and Co too low in energy beside many of their compounds, so one that has been made can seem unstable, most of all where that element is among its competing phases.", "r²SCAN can give a metal moments that are too large, or that the real one lacks, and can choose the wrong order."], "structure": {"cell": {"a": 4.03, "c": 10.865}, "sites": [["Y", "2g", 0, 0.5, 0.2551], ["Mn", "1a", 0, 0, 0], ["Mn", "1b", 0.5, 0.5, 0], ["Mn", "1c", 0.5, 0.5, 0.5], ["Fe", "1d", 0, 0, 0.5], ["Ge", "2g", 0, 0.5, 0.6309], ["Ge", "2g", 0, 0.5, 0.8615]], "relaxed_in": "r²SCAN", "starting_structure": "a guess, made by putting other elements into another crystal's structure, and relaxing or resizing it with learned potentials"}, "values": {"filled_shells": {"Y 4d": {"electrons_per_atom": 2.1, "centre_eV": -2.77, "lower_mark_eV": -8.3, "upper_mark_eV": -0.5}, "Mn 3d": {"electrons_per_atom": 5.7, "centre_eV": -3.09, "lower_mark_eV": -4.6, "upper_mark_eV": -1.0}, "Fe 3d": {"electrons_per_atom": 6.8, "centre_eV": -2.53, "lower_mark_eV": -4.2, "upper_mark_eV": -0.6}, "Ge 4s": {"electrons_per_atom": 1.4, "centre_eV": -9.48, "lower_mark_eV": -11.0, "upper_mark_eV": -5.2}, "Ge 4p": {"electrons_per_atom": 3.3, "centre_eV": -3.44, "lower_mark_eV": -6.2, "upper_mark_eV": -1.2}}, "states_at_the_fermi_level_per_eV_per_atom": 0.48, "mean_states_per_eV_per_atom_in_ranges_from_the_fermi_level": {"−1.5 to 0 eV": 0.55, "−0.3 to 0 eV": 0.36, "0 to 0.3 eV": 0.69, "0 to 1.5 eV": 0.67}, "shares_at_the_fermi_level_percent": {"Mn 3d": 38, "Y 4d": 21, "Fe 3d": 18, "Ge 4p": 12, "Ge 4s": 2, "the rest": 8}, "states_at_the_fermi_level_per_eV_per_atom_of_its_element": {"Y 4d": 0.51, "Mn 3d": 0.6, "Fe 3d": 0.86, "Ge 4s": 0.02, "Ge 4p": 0.15}}, "ground_state": {"method": "r²SCAN", "program": "our DFT code", "energy_above_hull_meV_per_atom": 2, "magnetic_order": "ferrimagnetic"}, "notes_on_the_results": {"notes": ["Within 1.5 eV of the Fermi level the density of states, per eV and atom and averaged over about 0.1 eV, is highest (1.33) at +1.45 eV. Within 1.5 eV of the Fermi level it is lowest (0.33) at −0.15 eV."]}, "run_times": {"this_property": ["Our DFT code, r²SCAN single point with density of states (10 atoms, 324 k-points, 1,536-point k-mesh for the density of states, spin-polarised): 57 s on 16 vCPUs (AMD EPYC)."]}}